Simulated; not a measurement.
{"formula": "KTlFeBr5", "space_group": "C2/c", "property": "effective masses", "method": {"name": "r²SCAN+U+rVV10 without spin–orbit coupling or phonons, as the bare bands' conductivity masses, averaged over each edge's carriers at 300 K", "program": "The DFT code and BoltzTraP2 26.3.1"}, "notes": ["A carrier's mass is the harmonic mean over directions.", "The distance to the next band is the least at one k-point, among the states within 0.1 eV of the edge.", "Spin–orbit coupling on its heavy atoms can change the masses markedly.", "The moments are held in their order, which a real crystal may have lost at 300 K. Another order, even of nearly the same energy, can halve or double a heavy mass.", "These masses can depend strongly on the U, and with the same U two codes differed by a quarter in one of our tests. Real carriers in such a crystal may hop as small polarons, which are left out.", "Coordinates of k are in the reciprocal axes of the conventional cell.", "The remaining notes are on the crystal's structure and ground state.", "In our tests on five chlorides and bromides, the gap in r²SCAN with a U was up to 1.5 eV too narrow.", "r²SCAN+U+rVV10 can choose the wrong magnetic order, or give one to a crystal that really has none."], "caution": "Some of these results are doubtful; see the notes after them.", "values": {"electron_mass_mₑ": 27, "electron_masses_by_direction_mₑ": {"at 3° from a": 22, "at 3° from the normal to the ab plane": 30, "along b": 31}, "electron_density_of_states_mass_mₑ": 13, "effective_density_of_conduction_states_at_300_K_per_cm3": 1.2e+21, "conduction_bottom_at": "near k = (0.59, 0, −0.6)", "distance_to_the_next_conduction_band_of_its_spin_eV": 0.0, "hole_mass_mₑ": 4.5, "hole_masses_by_direction_mₑ": {"along a": 2.4, "along b": 7.8, "normal to the ab plane": 8.3}, "hole_density_of_states_mass_mₑ": 4.7, "effective_density_of_valence_states_at_300_K_per_cm3": 2.6e+20, "valence_top_at": "zone-boundary point k = (0, 0, 0.5)", "distance_to_the_next_valence_band_of_its_spin_eV": 0.0}, "structure": {"cell": {"a": 10.772, "b": 15.262, "c": 7.845, "beta": 122.14}, "sites": [["K", "4c", 0.25, 0.25, 0], ["Tl", "4e", 0, 0.0888, 0.25], ["Fe", "4e", 0, 0.395, 0.25], ["Br", "4e", 0, 0.8933, 0.25], ["Br", "8f", 0.0717, 0.2967, 0.5222], ["Br", "8f", 0.1979, 0.4804, 0.3083]], "relaxed_in": "r²SCAN+U+rVV10 (U = 2.5 eV on Fe)", "starting_structure": "a calculated one from the Alexandria database"}, "ground_state": {"method": "r²SCAN+U+rVV10", "program": "dft", "energy_above_hull_meV_per_atom": 77, "magnetic_order": "antiferromagnetic"}, "notes_on_the_results": {"notes": ["HSE06 puts the conduction bottom at zone-boundary point k = (0, 0, 0.5), so the electrons' masses may differ from these.", "The remaining notes are on the crystal's structure and ground state.", "The crystal's relaxation moved far from the starting structure."], "on_the_method": {"known_error": "We have no test on magnets or on bands as narrow as its electrons' and holes', whose masses depend strongly on the functional and the U, and whose real carriers often hop as small polarons."}}, "run_times": {"this_property": ["r²SCAN+U+rVV10 single point with band energies, 6 runs (16 atoms, 80 k-points, spin-polarised): from 47 s (bands at 1 k-point) to 2.6 min (bands at 320 k-points) on 16 vCPUs (Intel Xeon), summing to 11 min.", "BoltzTraP2, band interpolation and Boltzmann transport (16 atoms, 22 bands, 323 irreducible k-points): 8 s on 4 vCPUs (AMD EPYC).", "Together these used 3.0 vCPU-hours."]}}